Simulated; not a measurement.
{"formula": "Zr5TiZn6", "space_group": "Cmmm", "property": "orbital make-up of the electronic states", "method": {"name": "r²SCAN, with Löwdin's projections of the states", "program": "our DFT code", "known_error": "In our tests on 61 crystals, our DFT code and VASP agreed within 0.05 eV on a centre and 1 point on a share nine times in ten, but another choice of orbitals often changes a share by 10 to 60% of itself, and typically moves a centre by 0.1 eV, or by 0.3 for an early metal's d and 0.7 for a metal's p."}, "notes": ["Our DFT code projects the states on free atoms' orbitals, made orthogonal by Löwdin's method, and our own script averages over energy, so counts and shares are approximate.", "A shell's centre is the mean energy of the middle 80% of its filled states, over all its element's atoms, and its marks are the means around their 10% and 90% points. Its count includes its share of the bonds, so a formally empty shell has one too.", "In our tests against measurement (in arXiv:1505.05245 and arXiv:2007.11150), r²SCAN put the d states of Zn and Cd 1.6 to 3.2 eV too high.", "Energies are from the Fermi level, and states are counted down to −17 eV. A shell may have gaps between its marks, so its centre is a mean and needn't be a level. Weight in a distant band can pull a mark far out, and the centre too.", "Densities of states are of both spins, and are converged to about 5%, except beside narrow peaks and in dips. Those at the Fermi level are averaged over about 0.1 eV, so beside a steep edge they take in its tail.", "The rest of the states lies in shells that aren't named, such as most elements' outer s, or in no orbital, as between the atoms. Most metals' empty p shells aren't projected on, so their neighbours' counts and shares take in part of that weight."], "caution": "The crystal's structure or ground state is in some doubt; see the notes after the results.", "values": {"filled_shells": {"Zr 4d": {"electrons_per_atom": 3.6, "centre_eV": -1.75, "lower_mark_eV": -5.0, "upper_mark_eV": -0.4}, "Ti 3d": {"electrons_per_atom": 3.1, "centre_eV": -1.31, "lower_mark_eV": -4.2, "upper_mark_eV": -0.3}, "Zn 3d": {"electrons_per_atom": 9.9, "centre_eV": -7.31, "lower_mark_eV": -7.5, "upper_mark_eV": -7.1}}, "states_at_the_fermi_level_per_eV_per_atom": 0.18, "mean_states_per_eV_per_atom_in_ranges_from_the_fermi_level": {"−1.5 to 0 eV": 0.78, "−0.3 to 0 eV": 0.44, "0 to 0.3 eV": 0.28, "0 to 1.5 eV": 0.74}, "shares_at_the_fermi_level_percent": {"Zr 4d": 61, "Ti 3d": 18, "Zn 3d": 1, "the rest": 20}, "states_at_the_fermi_level_per_eV_per_atom_of_its_element": {"Zr 4d": 0.27, "Ti 3d": 0.4, "Zn 3d": 0.004}}, "structure": {"cell": {"a": 4.653, "b": 13.961, "c": 6.592}, "sites": [["Zr", "2a", 0, 0, 0], ["Zr", "4i", 0, 0.3306, 0], ["Zr", "4j", 0, 0.3346, 0.5], ["Ti", "2d", 0, 0, 0.5], ["Zn", "4l", 0, 0.5, 0.2571], ["Zn", "8n", 0, 0.1619, 0.2588]], "relaxed_in": "r²SCAN", "starting_structure": "a calculated one from the Alexandria database"}, "ground_state": {"method": "r²SCAN", "program": "our DFT code", "energy_above_hull_meV_per_atom": 15, "magnetic_order": "antiferromagnetic", "kind_of_order_is_decided_in_this_method": false}, "notes_on_the_results": {"notes": ["Within 1.5 eV of the Fermi level the density of states, per eV and atom and averaged over about 0.1 eV, is highest (1.25) at −0.65 eV. It stays above half of that from −1.03 to −0.23 eV. Within 1.5 eV of the Fermi level it is lowest (0.16) at +0.05 eV.", "The remaining notes are on the crystal's structure and ground state.", "The magnetic order is undecided, since the lowest states are too close to rank with confidence. Only some starts reach its moments, and DFT often gives such a metal moments that the real one lacks, so this one's may not be real."]}, "run_times": {"this_property": ["Our DFT code, r²SCAN single point with density of states (24 atoms, 5×5×5 k-mesh, 810-point k-mesh for the density of states, spin-polarised): 7.6 min on 16 vCPUs (AMD EPYC)."]}}